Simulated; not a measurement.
{"formula": "NaBH4", "space_group": "P4_2/nmc", "property": "relaxed structure and ground state", "method": {"name": "rev-vdW-DF2", "program": "VASP 6.6.1", "in_general": "The crystal is relaxed with density functional theory in VASP, a plane-wave PAW code, using rev-vdW-DF2, a nonlocal van der Waals functional, with spin. DFT starts from a learned potential's guess (PET-MAD or PET-OMat) where that lies near the starting structure, and from the starting structure too where the guess goes far. A few collinear magnetic orders are tried wherever a moment survives, and the relaxation keeps the starting symmetry unless such an order lowers it. All this is at 0 K, for perfectly ordered crystals, without zero-point energy, spin–orbit coupling or a Hubbard U. VASP gives the energies, forces and stresses, and our own optimiser moves the atoms and the cell, with the stress corrected for the finite cutoff.", "caveats": ["At room temperature it is cubic, with its BH₄ ions oriented at random. This is the ordered tetragonal form that it takes when cold."]}, "structure": {"origin_choice": 2, "cell": {"a": 4.302, "c": 5.818}, "sites": [["Na", "2a", 0.75, 0.25, 0.75], ["B", "2b", 0.75, 0.25, 0.25], ["H", "8g", 0.25, 0.5162, 0.6291]], "relaxed_in": "rev-vdW-DF2", "starting_structure": "a calculated one from the Materials Project", "before_relaxation": {"space_group": "P4_2/nmc", "origin_choice": 2, "cell": {"a": 4.276, "c": 5.799}, "sites": [["Na", "2a", 0.75, 0.25, 0.75], ["B", "2b", 0.75, 0.25, 0.25], ["H", "8g", 0.25, 0.5168, 0.6293]]}}, "values": {"volume_Å3_per_atom": 8.97, "density_g_per_cm3": 1.17, "formation_energy_eV_per_atom": -0.34, "band_gap_eV": 6.26, "least_direct_gap_eV": 6.31, "magnetic_order": "none"}, "notes_on_the_results": {"notes": ["Relaxed NaBH₄: space group P4_2/nmc, 12 atoms in the primitive cell, 8.97 Å³ per atom, 1.17 g/cm³", "Neighbours: Na has 12 H (4 at 2.42 and 8 at 2.54 Å). B has 4 H at 1.23 Å. H has 1 B at 1.23 Å and 3 Na (1 at 2.42 and 2 at 2.54 Å).", "Formation energy: −0.340 eV per atom, from bcc Na (space group Im-3m), α-rhombohedral B (space group R-3m) and H₂ molecules.", "Magnetism: no moments survive from a start with parallel spins.", "Band gap (rev-vdW-DF2): 6.26 eV, indirect, from Γ to a point near k = (0, 0, 0.22). At their nearest, the two edges' k-points lie 0.24 Å⁻¹ apart. The least direct gap is 6.31 eV, at a point near k = (0, 0, 0.2). Here k is in the reciprocal axes of the conventional cell."]}, "run_times": {"this_calculation": ["VASP, rev-vdW-DF2 single point (12 atoms, 54 k-points, spin-polarised, light settings): 17 s on 16 vCPUs (Intel Xeon).", "The learned potential PET-OMat, finite-difference Hessian to precondition DFT's relaxation, 2 runs (12 atoms): 11 to 13 s each on 4 vCPUs (AMD EPYC).", "VASP, rev-vdW-DF2 relaxation, 2 runs (12 atoms, 3 steps): 47 s (245 k-points) and 48 s (54 k-points) on 16 vCPUs.", "VASP, rev-vdW-DF2 single point with band energies (12 atoms, 96 k-points, bands at 95 k-points): 34 s on 16 vCPUs (AMD EPYC).", "Together these used 41 vCPU-minutes."]}}